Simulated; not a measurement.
{"formula": "TaNb5Mo4", "space_group": "P4/mmm", "property": "electric field gradients and quadrupole couplings", "method": {"name": "r²SCAN", "program": "dft", "known_error": "In our tests on 74 crystals, 83 quadrupole couplings of various elements lay typically 10% from the measured ones, and within 25% four times in five, though small ones can be far off."}, "notes": ["Spin–orbit coupling is left out, which can move the gradients at and beside Ta. In our tests it moved some heavy elements' by next to nothing, and Bi's in Bi₂Se₃ by over half."], "caution": "Some of these results are doubtful; see the notes after them.", "structure": {"cell": {"a": 3.231, "c": 16.216}, "sites": [["Ta", "1a", 0, 0, 0], ["Nb", "1d", 0.5, 0.5, 0.5], ["Nb", "2h", 0.5, 0.5, 0.1061], ["Nb", "2h", 0.5, 0.5, 0.3028], ["Mo", "2g", 0, 0, 0.2022], ["Mo", "2g", 0, 0, 0.401]], "relaxed_in": "r²SCAN", "starting_structure": "a calculated one from the Alexandria database"}, "values": {"sites": null}, "ground_state": {"method": "r²SCAN", "program": "dft", "energy_above_hull_meV_per_atom": 23, "magnetic_order": "none"}, "notes_on_the_results": {"notes": ["The gradients are for atoms at rest. Vzz is the tensor's principal value of largest size, in 10²¹ V/m², and η its asymmetry. C_Q is the size of eQVzz/h, for ⁹³Nb, which has spin 9/2 and Q = −320 mb (Stone, IAEA, INDC(NDS)-0833, 2021). A site's number counts its element's sites in the structure's order. None is given as a value, since a gradient at Nb didn't settle.", "The gradient at Nb1 didn't settle, since its Vzz of about −0.18 changes by 0.06 on a coarser mesh of k-points.", "At Nb2, Vzz = +1.24 along c and η = 0, so ⁹³Nb has C_Q = 9.60 MHz and its highest NQR line at 1.60 MHz.", "At Nb3, Vzz = −0.44 along c and η = 0, so ⁹³Nb has C_Q = 3.44 MHz and its highest NQR line at 0.573 MHz. A coarser mesh of k-points changes it by 12%.", "By Löwdin's projections, Nb2's d orbitals hold 4.36 electrons, and dxy + dx²−y² − (dxz + dyz)/2 − dz² is +0.02, with z along the axis of Vzz; Nb3's d orbitals hold 4.26 electrons, and dxy + dx²−y² − (dxz + dyz)/2 − dz² is −0.01, with z along the axis of Vzz. These counts move charge from anions to cations, so they compare only between sites with like neighbours, and to about 0.03 electron. A positive imbalance makes Vzz more positive, but uneven p orbitals, which aren't counted, often outweigh it.", "Vzz at other sites: Ta +3.26, Mo1 −0.96, Mo2 −0.05.", "At another element's site that isn't called unsure, a coarser mesh of k-points may change the gradient by up to a quarter, or by 0.04 × 10²¹ V/m² where it is small."]}, "run_times": {"this_property": ["r²SCAN single point with electric field gradients, 2 runs (10 atoms): 9 s (1,176 k-points) and 15 s (2,352 k-points) on 16 vCPUs (AMD EPYC).", "r²SCAN single point (10 atoms, 484 k-points): 24 s on 4 vCPUs (AMD EPYC).", "Together these used 8.0 vCPU-minutes."]}}